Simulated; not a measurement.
{"formula": "Ta0.222Nb0.778Ge2", "space_group": "P6_222", "property": "random alloy", "of": {"alloy": "Ta1-xNbxGe2", "x": 0.778}, "method": {"name": "r²SCAN on a special quasirandom cell of 54 atoms, at 0 K and without the entropy of mixing", "program": "The DFT code, and icet 4.0 for the arrangement", "known_error": "We have no test on such alloys, and in our tests on eight alloys of two metals, the mixing energy missed the measured or fitted one by 17 meV per atom on average, and by 48 in Cu–Au."}, "notes": ["Neither end member was found to have moments, and the cell was calculated without spin.", "The cell holds only 4 Ta atoms, so it is a rough stand-in for a random alloy.", "The distances are means over each shared site's 10 nearest atoms.", "The formation energy is relative to bcc Nb, bcc Ta and diamond Ge."], "structure": {"cell": {"a": 4.977, "c": 6.769}, "sites": [[{"Ta": 0.222, "Nb": 0.778}, "3c", 0.5, 0, 0], ["Ge", "6i", 0.1634, 0.3268, 0]], "relaxed_in": "r²SCAN", "starting_structure": "one between the relaxed TaGe2 and NbGe2, both begun in the structure of TaGe2, which is a measured one from the Crystallography Open Database"}, "values": {"mixing_energy_meV_per_atom": -0.6, "interaction_parameter_eV_per_shared_site": -0.011, "formation_energy_eV_per_atom": -0.3, "density_g_per_cm3": 8.84, "volume_Å3_per_atom": 16.13, "volume_above_vegards_law_percent": 0.0, "mean_nearest_neighbour_distances_Å": {"Ta–Ge": 2.8, "Nb–Ge": 2.8}}, "ground_state": {"method": "r²SCAN", "program": "dft", "energy_above_hull_meV_per_atom": 5}, "notes_on_the_results": {"notes": ["Among measured and predicted phases the hull is of NbGe2 (P6_222), Ta5Ge3 (I4/mcm) and Ge, and lies 6 meV per atom below the end members in this structure, from which the mixing energy is taken.", "The mixing energy takes the end members on the cell's own k-points, and would be 0.0 meV per atom with them on their usual meshes. In our tests on small cells of metals, the k-points left errors of up to 4 meV per atom in the mixing energy.", "The structure is the supercell's average, in TaGe2's symmetry, and the atoms lie up to 0.02 Å from its sites. A learned potential took the relaxation's first steps, and DFT finished it."]}, "run_times": {"this_property": ["r²SCAN single point, 12 runs: from 9 s (9 atoms, 288 k-points, light settings) to 74 s (18 atoms, 144 k-points, spin-polarised, light settings) on 4 vCPUs, summing to 6.1 min.", "r²SCAN relaxation, 2 runs (9 atoms): 14 s (800 k-points, 4 steps) and 21 s (384 k-points, 5 steps) on 4 vCPUs.", "r²SCAN single point with band energies (9 atoms, 384 k-points, bands at 146 k-points): 1.7 min on 4 vCPUs (AMD EPYC 7571).", "r²SCAN single point with density of states (9 atoms, 180 k-points, 1,440-point k-mesh for the density of states): 53 s on 4 vCPUs (AMD EPYC 7R43).", "r²SCAN+SOC single point with density of states (9 atoms, 180 k-points, 1,440-point k-mesh for the density of states): 2.2 min on 4 vCPUs (Intel Xeon Platinum 8375C).", "The learned potential PET-MAD, first guess at the structure, which DFT may not use (9 atoms): 11 s on 4 vCPUs (AMD EPYC).", "r²SCAN single point, 11 runs: from 8 s (9 atoms, 288 k-points, light settings) to 33 s (9 atoms, 294 k-points, spin-polarised, light settings) on 4 vCPUs (AMD EPYC), summing to 3.3 min.", "r²SCAN single point, 4 runs: from 12 s (18 atoms, 147 k-points, spin-polarised, light settings) to 2.5 min (54 atoms, 108 k-points) on 16 vCPUs (AMD EPYC), summing to 3.2 min.", "r²SCAN relaxation (9 atoms, 384 k-points, 5 steps): 19 s on 4 vCPUs (AMD EPYC).", "r²SCAN relaxation, 2 runs (4 steps): 12 s (9 atoms, 800 k-points) and 2.9 min (54 atoms, 60 k-points) on 16 vCPUs (AMD EPYC).", "r²SCAN single point with band energies (9 atoms, 384 k-points, bands at 146 k-points): 34 s on 4 vCPUs (AMD EPYC).", "The learned potential PET-MAD, relaxations of the shaken end members, with the choice of their supercell (54 atoms): 29 s on 4 vCPUs (AMD EPYC).", "icet and the learned potential PET-MAD, search for a special quasirandom structure, and its relaxation to start DFT from (54 atoms): 22 s on 4 vCPUs (Intel Xeon).", "Together these used 2.8 vCPU-hours.", "Of these, the runs added for a random alloy's supercell (methods run: r²SCAN, a learned potential) used 2.6 vCPU-hours.", "A calculation may also rest on runs that weren't added for it.", "Its runs, timed or not, include those on its pure end members."]}}